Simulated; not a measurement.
{"formula": "CsNa3Pa4O12", "space_group": "Im-3", "property": "effective masses", "method": {"name": "r²SCAN without spin–orbit coupling or phonons, as the bare bands' conductivity masses, averaged over each edge's carriers at 300 K", "program": "The DFT code and BoltzTraP2 26.3.1"}, "notes": ["The distance to the next band is the least at one k-point, among the states within 0.1 eV of the edge.", "A density-of-states mass gives the effective density of states at 300 K, and can lie under the conductivity mass where a band isn't parabolic.", "In reality an actinide's 5f bands are much changed by spin–orbit coupling and by correlation, which are left out, so the figures for any edge that is made of them are only a rough guide.", "The remaining notes are on the crystal's structure and ground state.", "Few compounds of Pa have been made, so a missing competing phase is likelier than usual.", "Where empty 5f levels set the gap, that in r²SCAN can be far narrower than a hybrid functional's, and we haven't tested it against measurement.", "With spin–orbit coupling a gap in r²SCAN is usually too narrow, so it needn't be nearer the real one than the gap without."], "caution": "Some of these results are doubtful; see the notes after them.", "structure": {"cell": {"a": 8.497}, "sites": [["Cs", "2a", 0, 0, 0], ["Na", "6b", 0, 0.5, 0.5], ["Pa", "8c", 0.25, 0.25, 0.25], ["O", "24g", 0, 0.2056, 0.2946]], "relaxed_in": "r²SCAN", "starting_structure": "a calculated one from the Alexandria database"}, "values": {"electron_mass_mₑ": 6.4, "electron_density_of_states_mass_mₑ": 4.8, "effective_density_of_conduction_states_at_300_K_per_cm3": 2.6e+20, "conduction_bottom_at": "H", "distance_to_the_next_conduction_band_eV": 0.09, "hole_mass_mₑ": 1.6, "hole_density_of_states_mass_mₑ": 3.7, "effective_density_of_valence_states_at_300_K_per_cm3": 1.8e+20, "valence_top_at": "Γ", "distance_to_the_next_valence_band_eV": 0.0}, "ground_state": {"method": "r²SCAN", "program": "dft", "energy_above_hull_meV_per_atom": 28, "magnetic_order": "none"}, "notes_on_the_results": {"notes": ["Three bands meet at the valence top, to within 5 meV."], "on_the_method": {"known_error": "We have no test on bands as narrow as its electrons', whose masses depend strongly on the functional, and whose real carriers often hop as small polarons."}}, "run_times": {"this_property": ["r²SCAN single point with band energies, 2 runs (20 atoms, 3×3×3 k-mesh): 13 s (bands at 18 k-points) and 19 s (bands at 13 k-points) on 4 vCPUs (Intel Xeon).", "r²SCAN single point with band energies, 4 runs (20 atoms, 3×3×3 k-mesh): from 10 s (bands at 119 k-points) to 21 s (bands at 320 k-points) on 16 vCPUs, summing to 62 s.", "BoltzTraP2, band interpolation and Boltzmann transport (20 atoms, 16 bands, 225 irreducible k-points): 18 s on 4 vCPUs (AMD EPYC).", "Together these used 20 vCPU-minutes."]}}